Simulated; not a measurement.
{"formula": "V6InSb", "space_group": "Pm-3", "property": "electric field gradients and quadrupole couplings", "method": {"name": "r²SCAN", "program": "dft", "known_error": "In our tests on 74 crystals, none a known magnet or with a U, 83 quadrupole couplings lay typically 10% from the measured ones, but small ones can be far off, and in four salts with nearly degenerate d orbitals Fe's Mössbauer splittings were mostly 1.6 to 3 times too large."}, "notes": ["The gradients are for atoms at rest. Vzz is the tensor's principal value of largest size. A coupling is the size of eQVzz/h, for the isotope's tabulated quadrupole moment Q (Stone, IAEA, INDC(NDS)-0833, 2021).", "Spin–orbit coupling is left out, which can move the gradients at and beside In and Sb. In our tests it moved some heavy elements' by next to nothing, and Bi's in Bi₂Se₃ by over half.", "The gradients are those of the magnetic state, whose order, uneven filling of the orbitals or slight distortion can give a site a gradient or an asymmetry that the structure's symmetry forbids. Where it makes a site's atoms differ, the largest is given. An NQR line leaves out the hyperfine field of that order, which would split it.", "The remaining notes are on the crystal's structure and ground state.", "r²SCAN can give a metal moments that are too large, or that the real one lacks, and can choose the wrong order.", "r²SCAN's large moments on V made several metals' volumes over 5% too large in our tests."], "caution": "Some of these results are doubtful; see the notes after them.", "structure": {"cell": {"a": 5.021}, "sites": [["V", "6f", 0.2518, 0, 0.5], ["In", "1a", 0, 0, 0], ["Sb", "1b", 0.5, 0.5, 0.5]], "relaxed_in": "r²SCAN", "starting_structure": "a guess, made by putting other elements into a known structure and scaling its cell"}, "values": {"sites": {"V": {"Vzz_1e21_V_per_m2": -2.74, "asymmetry": 0.96, "Vzz_axis": "at 25° to its shortest bond (to V)", "isotope": "51V", "quadrupole_coupling_size_MHz": 3.44, "highest_NQR_line_MHz": 0.664}, "In": {"Vzz_1e21_V_per_m2": 2.44, "asymmetry": 0.0, "isotope": "115In", "quadrupole_coupling_size_MHz": 45.6, "highest_NQR_line_MHz": 7.61}, "Sb": {"Vzz_1e21_V_per_m2": 3.17, "asymmetry": 0.0, "isotope": "121Sb", "quadrupole_coupling_size_MHz": 41.6, "highest_NQR_line_MHz": 12.5}}}, "ground_state": {"method": "r²SCAN", "program": "dft", "energy_above_hull_meV_per_atom": 38, "magnetic_order": "antiferromagnetic"}, "notes_on_the_results": {"notes": ["By Löwdin's projections, V's d orbitals hold 3.99 electrons, and dxy + dx²−y² − (dxz + dyz)/2 − dz² is −0.22, with z along the axis of Vzz. These counts move charge from anions to cations, so they compare only between sites with like neighbours, and to about 0.03 electron. A positive imbalance makes Vzz more positive, but uneven p orbitals, which aren't counted, often outweigh it.", "At In and Sb, a coarser mesh of k-points may change the gradient by up to a quarter, or by 0.04 × 10²¹ V/m² where it is small.", "Where the asymmetry is near 1, Vzz's sign and axis say little.", "The remaining notes are on the crystal's structure and ground state.", "In its magnetic order, a distortion strains the crystal by up to 0.3% and shifts atoms by up to 0.04 Å, which is averaged out in the structure that is given."]}, "run_times": {"this_property": ["r²SCAN single point with electric field gradients, 2 runs (8 atoms, spin-polarised): 89 s (1,458 k-points) and 3.3 min (3,456 k-points) on 16 vCPUs (AMD EPYC).", "r²SCAN single point (8 atoms, 686 k-points, spin-polarised): 64 s on 16 vCPUs (AMD EPYC).", "Together these used 94 vCPU-minutes."]}}